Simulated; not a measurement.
{"formula": "SrCu2O4", "space_group": "I4_1/a", "property": "point defect", "of": {"defect": "Sr vacancy"}, "method": {"name": "r²SCAN supercell at one k-point, searched from several starting structures in PBEsol, corrected for its size, and set against HSE06's band edges", "program": "VASP 6.6.1, with our DFT code for the band edges and the permittivity, and pydefect 0.10.1 for the correction"}, "notes": ["Charges from +2 to −2 were calculated, in a supercell of 70 atoms whose images lie 9.5 Å apart. There, at one mean-value k-point, away from Γ, VASP relaxed 38 defect structures with PBEsol, and then, with r²SCAN, the best at each charge that the defect held. A relaxation stops, often at its first step in the second functional, once it is predicted to gain under 4 meV more in the first or 8 meV in the second, and that gain is counted. One that runs out of steps may have up to 50 meV left. The size correction (after Kumagai and Oba) uses a static permittivity of 9.6 to 14.7 by axis.", "At a charge of 0 or above, the vacancy's holes can bond the anions around it in many ways. So further starting structures brought those anions together, or moved one towards the empty site. The most promising new structures, if any, were also relaxed in r²SCAN, and count where it finds them clearly lower. A still lower one isn't ruled out.", "The remaining notes are on the crystal's structure and ground state.", "In our tests on oxides and fluorides of Cu or Ag that is beyond divalent, the gap in r²SCAN was typically 45 to 65% narrower than HSE06's, which may itself be too wide."], "caution": "Some of these results are doubtful; see the notes after them.", "values": {"host_band_gap_eV": 2.31, "stable_charges": [2, 0, -2], "further_charges_may_be_stable": true, "transition_levels": [{"charges": "+2/0", "above_valence_band_eV": 0.77, "below_conduction_band_eV": 1.54}, {"charges": "0/-2", "above_valence_band_eV": 1.25, "below_conduction_band_eV": 1.07}], "formation_energy_with_fermi_level_at_valence_band_top_eV": {"+2": 3.82, "0": 5.36, "-2": 7.86}, "formation_energy_with_fermi_level_in_mid_gap_eV": 5.36, "growth_for_these_energies": {"chemical_potentials_from_elements_at_0_K_eV": {"Sr": -5.26}, "in_equilibrium_with": ["solid CuO from the Materials Project", "solid SrCuO₂ from the Materials Project"]}}, "structure": {"origin_choice": 2, "cell": {"a": 5.954, "c": 9.464}, "sites": [["Sr", "4a", 0, 0.25, 0.125], ["Cu", "8d", 0, 0, 0.5], ["O", "16f", 0.1426, 0.0103, 0.3283]], "relaxed_in": "r²SCAN", "starting_structure": "a calculated one, made by putting other elements into a structure from the Materials Project or the Crystallography Open Database and relaxing it with the learned potential PET-OMat"}, "ground_state": {"method": "r²SCAN", "program": "our DFT code", "energy_above_hull_meV_per_atom": 0, "magnetic_order": "none"}, "notes_on_the_results": {"notes": ["Aligned by the mean electrostatic potential, HSE06's valence-band top lies 1.01 eV below r²SCAN's, and its conduction-band bottom 0.33 eV above r²SCAN's, whose gap is 0.97 eV with the supercell's settings. Unless it is said below, a deep level stays put while those edges move, so its depth changes by that edge's shift.", "The level (+2/0) is where those two charges cross, but the charge +1 may be stable between them, since no state was found that holds its electron, but with a calculated band mass of 6.2 free-electron masses that would be bound too tightly for a hydrogen-like model. The charge of 0 may not be stable at all, since the state at a charge of +1 may lie lower. The level (0/−2) takes more than one electron at once (negative U), and there the charge −1 lies 0.55 eV higher with its hole self-trapped (and its self-interaction taken out).", "At a charge of −2, its 8 nearest O (at first 2.54 to 2.60 Å away) move about 0.15 Å outwards. At a charge of 0, one O atom nearby moves 1.1 Å towards the site, and then has 1 O at 1.42 Å, while one other O atom moves 0.8 Å towards the site. At a charge of +2, one O atom nearby moves 1.1 Å towards the site, and then has 1 O at 1.42 Å, while 3 other O atoms move 0.8 to 1.1 Å towards the site, and 4 atoms have between them formed 2 O–O bonds of 1.42 Å.", "By these energies the crystal can't form from O₂ at 1000 K and 1 bar (−1.10 eV for O), so the growth that needs the least of that gas is taken, whether or not it is the best.", "These further numbers aren't settled. A state at a charge of +1 isn't counted, since this method can't put a further, loosely held hole on the same footing as the trapped first one. If it is counted, then by r²SCAN's own states, at +2, +1, 0, −1 and −2, without the trapped one, the metastable (+2/+1) lies 0.89 eV below the conduction-band bottom. A carrier in a wide orbital is counted from its band edge there, and moves with it from r²SCAN to HSE06. The energy of so spread a hole depends on the cell. At its one k-point, the perfect crystal's highest filled level lies 0.03 eV below the valence-band top. The distortion that traps the hole costs 0.28 eV, so that its light would peak at 1.34 eV.", "With the Fermi level at the valence-band top, Cu on Sr's site and a distant vacancy of Cu together cost 1.5 eV less, so there this vacancy may turn into such a pair.", "With the Fermi level at the valence-band top, the formation energy is 7.16 eV at a charge of −1. By these runs that charge is never stable.", "The level (+2/0) lies inside r²SCAN's own valence band, and would leave the gap if it moved with that edge to HSE06's. Only the nearest neighbours are listed, so longer bonds may be left out."], "on_the_method": {"known_error": "This sort of defect wasn't checked systematically, but donors' levels deeper than 0.1 eV were 0.4 eV from measured ones on average, and anion vacancies' 0.6 eV; formation energies were 0.5 eV off for Schottky and Frenkel pairs, nearly all in halides, and a like calculation of neutral oxygen vacancies was 0.8 eV off."}}, "run_times": {"this_property": ["Our DFT code, r²SCAN single point (14 atoms, 4×4×4 k-mesh): 5 s on 4 vCPUs (Intel Xeon 6975P-C).", "Our DFT code, HSE06 single point with band energies (14 atoms, 5×5×5 k-mesh, bands at 1 k-point): 53 s on 16 vCPUs (Intel Xeon).", "Our DFT code, r²SCAN single point with band energies (14 atoms, 5×5×5 k-mesh, bands at 4 k-points): 5 s on 4 vCPUs (AMD EPYC).", "Our DFT code, r²SCAN DFPT Γ-point phonons, permittivity and Born charges with their ground state (14 atoms, 128 k-points, further k-points of its own for the field's response): 48 s on 16 vCPUs (Intel Xeon).", "pydefect, finite-size charge corrections, 35 runs: 1 to 4 s each on 4 vCPUs (AMD EPYC), summing to 77 s.", "Its runs, timed or not, include those on the perfect crystal, and any on an element, but not those behind its hull of competing phases."]}}